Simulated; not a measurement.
{"formula": "BaRhO3", "space_group": "P6_3/mmc", "property": "electric field gradients and quadrupole couplings", "method": {"name": "r²SCAN", "program": "dft", "known_error": "In our tests on 74 crystals, none a known magnet or with a U, 83 quadrupole couplings lay typically 10% from the measured ones, but small ones can be far off, and in four salts with nearly degenerate d orbitals Fe's Mössbauer splittings were mostly 1.6 to 3 times too large."}, "notes": ["The gradients are for atoms at rest. Vzz is the tensor's principal value of largest size. A coupling is the size of eQVzz/h, for the isotope's tabulated quadrupole moment Q (Stone, IAEA, INDC(NDS)-0833, 2021).", "The gradients are those of the magnetic state, whose order, uneven filling of the orbitals or slight distortion can give a site a gradient or an asymmetry that the structure's symmetry forbids. Where it makes a site's atoms differ, the largest is given. An NQR line leaves out the hyperfine field of that order, which would split it.", "The remaining notes are on the crystal's structure and ground state.", "A crystal with this formula and space group has been made, but this one began from another, predicted structure, and needn't have the same arrangement of atoms.", "Without a U, r²SCAN can turn an insulating oxide or halide with moments into a metal.", "r²SCAN can give a metal moments that are too large, or that the real one lacks, and can choose the wrong order."], "caution": "Some of these results are doubtful; see the notes after them.", "values": {"sites": {"Ba": {"Vzz_1e21_V_per_m2": 9.14, "asymmetry": 0.0, "isotope": "137Ba", "quadrupole_coupling_size_MHz": 52.2, "highest_NQR_line_MHz": 26.1}, "Rh": {"Vzz_1e21_V_per_m2": 12.6, "asymmetry": 0.0}, "O": {"Vzz_1e21_V_per_m2": -9.55, "asymmetry": 0.03, "Vzz_axis": "at right angles to c", "isotope": "17O", "quadrupole_coupling_size_MHz": 5.91, "highest_NQR_line_MHz": 1.77}}}, "structure": {"cell": {"a": 5.757, "c": 4.983}, "sites": [["Ba", "2c", "1/3", "2/3", 0.25], ["Rh", "2a", 0, 0, 0], ["O", "6h", 0.8426, 0.6852, 0.25]], "relaxed_in": "r²SCAN", "starting_structure": "a calculated one from the Alexandria database"}, "ground_state": {"method": "r²SCAN", "program": "dft", "energy_above_hull_meV_per_atom": 5, "magnetic_order": "ferromagnetic", "kind_of_order_is_decided_in_this_method": false}, "notes_on_the_results": {"notes": ["Among the atoms of O, Vzz lies along 3 different directions.", "By Löwdin's projections, O's p orbital along the axis of Vzz holds 1.77 electrons, and the two across it 1.55 each on average. These counts move charge from anions to cations, so they compare only between sites with like neighbours, and to about 0.03 electron. In our tests such counts followed large changes of a gradient, but not always those of about 10%.", "At Ba and Rh, a coarser mesh of k-points may change the gradient by up to a quarter, or by 0.04 × 10²¹ V/m² where it is small.", "The remaining notes are on the crystal's structure and ground state.", "The crystal lies 5 meV per atom above another structure of this formula, one from our own calculations in space group Pnma.", "The magnetic order is undecided, since the lowest states are too close to rank with confidence.", "The Rh ions lie on a symmetry axis and, by a rough count from the net moment, may have their d level partly filled, and no run started from a Jahn–Teller distortion that alternates from ion to ion. So r²SCAN could have missed a gap that needs such a distortion, or an order of the orbitals or charges."]}, "run_times": {"this_property": ["r²SCAN single point with electric field gradients, 2 runs (10 atoms, spin-polarised): 23 s (1,573 k-points) and 33 s (3,332 k-points) on 16 vCPUs (AMD EPYC).", "r²SCAN single point (10 atoms, 10×10×10 k-mesh, spin-polarised): 16 s on 16 vCPUs (AMD EPYC).", "Together these used 19 vCPU-minutes."]}}